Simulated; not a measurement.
{"formula": "Ca2InAlS5", "space_group": "Cmc2_1", "property": "second-order optical susceptibility", "method": {"name": "r²SCAN perturbation theory to third order, for the electrons at low frequency with the ions held", "program": "The DFT code, with our own scripts for the figures over directions", "known_error": "In our tests on 17 crystals with gaps over 1.5 eV in r²SCAN, a main entry was typically 15% from the one measured with infrared light and at worst 3 times it, in NaNO₂, and small entries were far rougher."}, "notes": ["The response has local fields but no excitons, and keeps r²SCAN's own gap, which is about 2.6 eV on its k-mesh, though a mesh can miss the band edges.", "d is half of χ⁽²⁾, in Voigt's notation with x, y and z along a, b and c. Symmetry, and Kleinman's at low frequency, gives the entries that aren't listed, and all change sign in the inverted crystal.", "A powder's d is Kurtz and Perry's root mean square over orientations, which ignores phase matching. The largest d is a size, without its sign.", "Miller's ratio is the powder's d over the cube of the mean linear susceptibility.", "The remaining notes are on the crystal's structure and ground state.", "The gap in r²SCAN is typically 20 to 30% too narrow, by our tests."], "values": {"powder_d_pm_per_V": 2.93, "largest_d_with_pump_and_harmonic_polarised_alike_pm_per_V": 5.06, "light_polarised_for_that_d": "at θ = 47° from z and φ = 0° from x", "d_pm_per_V": {"d31": -3.72, "d33": -3.13, "d32": 1.24}, "refractive_indices_for_light_polarised": {"along a": 2.371, "along b": 2.345, "along c": 2.324}, "miller_ratio_pm_per_V": 0.032}, "structure": {"cell": {"a": 3.785, "b": 17.015, "c": 12.076}, "sites": [["Ca", "4a", 0, 0.106, 0], ["Ca", "4a", 0, 0.1275, 0.3491], ["In", "4a", 0, 0.2147, 0.634], ["Al", "4a", 0, 0.4409, 0.2347], ["S", "4a", 0, 0.045, 0.6301], ["S", "4a", 0, 0.2824, 0.987], ["S", "4a", 0, 0.3127, 0.284], ["S", "4a", 0, 0.3609, 0.6675], ["S", "4a", 0, 0.4981, 0.8955]], "relaxed_in": "r²SCAN", "starting_structure": "a calculated one from the Alexandria database"}, "ground_state": {"method": "r²SCAN", "program": "dft", "energy_above_hull_meV_per_atom": 37, "magnetic_order": "none"}, "run_times": {"this_property": ["r²SCAN DFPT Raman tensors and χ⁽²⁾ with their ground state (18 atoms, 24 k-points, 162-point k-mesh for the density and further k-points of its own for the field's response): 8.6 min on 16 vCPUs (Intel Xeon)."]}}